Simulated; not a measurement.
{"formula": "Ca2LaGaO", "space_group": "P4/mmm", "property": "electric field gradients and quadrupole couplings", "method": {"name": "r²SCAN", "program": "dft", "known_error": "In our tests on 74 crystals, 83 quadrupole couplings of various elements lay typically 10% from the measured ones, and within 25% four times in five, though small ones can be far off."}, "notes": ["The gradients are for atoms at rest. Vzz is the tensor's principal value of largest size. A coupling is the size of eQVzz/h, for the isotope's tabulated quadrupole moment Q (Stone, IAEA, INDC(NDS)-0833, 2021)."], "caution": "Some of these results are doubtful; see the notes after them.", "structure": {"cell": {"a": 4.774, "c": 5.04}, "sites": [["Ca", "2e", 0, 0.5, 0.5], ["La", "1a", 0, 0, 0], ["Ga", "1c", 0.5, 0.5, 0], ["O", "1b", 0, 0, 0.5]], "relaxed_in": "r²SCAN", "starting_structure": "a calculated one from the Alexandria database"}, "values": {"sites": {"Ca": {"Vzz_1e21_V_per_m2": -2.93, "asymmetry": 0.32, "isotope": "43Ca", "quadrupole_coupling_size_MHz": 2.89, "highest_NQR_line_MHz": 0.613}, "La": {"Vzz_1e21_V_per_m2": -3.91, "asymmetry": 0.0, "isotope": "139La", "quadrupole_coupling_size_MHz": 19.5, "highest_NQR_line_MHz": 4.17}, "Ga": {"Vzz_1e21_V_per_m2": 2.15, "asymmetry": 0.0, "Vzz_axis": "along c", "isotope": "69Ga", "quadrupole_coupling_size_MHz": 8.91, "highest_NQR_line_MHz": 4.45}, "O": {"Vzz_1e21_V_per_m2": -1.01, "asymmetry": 0.0, "isotope": "17O", "quadrupole_coupling_size_MHz": 0.624, "highest_NQR_line_MHz": 0.187}}}, "ground_state": {"method": "r²SCAN", "program": "dft", "energy_above_hull_meV_per_atom": 57, "magnetic_order": "none"}, "notes_on_the_results": {"notes": ["By Löwdin's projections, Ga's p orbital along the axis of Vzz holds 0.96 electrons, and the two across it 0.91 each on average. These counts move charge from anions to cations, so they compare only between sites with like neighbours, and to about 0.03 electron. In our tests an imbalance of under 0.2 electron followed the gradient poorly.", "At Ca, La and O, a coarser mesh of k-points may change the gradient by up to a quarter, or by 0.04 × 10²¹ V/m² where it is small.", "The remaining notes are on the crystal's structure and ground state.", "The ground state's bands, in r²SCAN, touch or overlap only slightly, and that functional can close a real gap."]}, "run_times": {"this_property": ["r²SCAN single point with electric field gradients, 2 runs (5 atoms): 21 s (3,528 k-points) and 24 s (1,568 k-points) on 4 vCPUs (AMD EPYC).", "r²SCAN single point (5 atoms, 768 k-points): 9 s on 4 vCPUs (AMD EPYC).", "Together these used 3.6 vCPU-minutes."]}}